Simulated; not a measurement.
{"formula": "InV2Cl6", "space_group": "P-31m", "property": "optical response and colour of a metal", "method": {"name": "r²SCAN+U+rVV10 (U = 1 eV on V)", "program": "dft", "known_error": "In our tests on 21 metals, its reflectance near 633 nm missed the measured one by 4 percentage points in the median, but by 19 to 28 in copper, TiN and AuAl₂, and in an earlier test by 38 in VN."}, "notes": ["The spectrum is that of independent particles, without local fields or spin–orbit coupling. The free electrons' damping isn't calculated, but taken as 0.1 eV. The transitions between bands are smeared by 0.1 eV, and their lifetimes, which would smooth peaks and dips, are left out.", "A reflectance is a flat surface's at normal incidence, and the colour is that of its mirror reflection in daylight. They and ε are means over polarisations. The film is free-standing and has that mean ε, and the sunlight is AM1.5G. The sphere is far smaller than the wavelength, and a value for a range is a mean over photon energy.", "These are the figures of the magnetic order that is given, and can change much with that order. The plasma energy and colour can be far off if the moments are false.", "The remaining notes are on the crystal's structure and ground state.", "r²SCAN+U+rVV10 can choose the wrong magnetic order, or give one to a crystal that really has none."], "caution": "Some of these results are doubtful; see the notes after them.", "structure": {"cell": {"a": 6.381, "c": 5.977}, "sites": [["In", "1a", 0, 0, 0], ["V", "2d", "1/3", "2/3", 0.5], ["Cl", "6k", 0.3654, 0, 0.2658]], "relaxed_in": "r²SCAN+U+rVV10 (U = 1 eV on V)", "starting_structure": "a calculated one from the Alexandria database"}, "values": {"unscreened_plasma_energy_of_free_electrons_eV": null, "polarisation_of_plasmon_and_onset": "none, as they are those of the mean ε", "lowest_plasmon_eV": null, "interband_onset_eV": 0.33, "reflectance_percent": {"450 nm": 13, "550 nm": 10, "633 nm": 8, "650 nm": 8}, "permittivity_at_633_nm": {"ε1": 3.2, "ε2": 0.04}, "interband_ε2": {"0.5 eV": 3.8, "0.75 eV": 11, "1 eV": 5.8, "1.25 eV": 2.3, "1.5 eV": 0.63, "2 eV": 0.03, "3 eV": 0.22, "5 eV": 1.1}, "colour_CIELAB": {"L*": 38, "a*": -1, "b*": -9, "C*": 9}, "sunlight_absorbed_by_an_opaque_piece_percent": 85, "daylight_through_a_10_nm_film_percent": 97, "width_of_hyperbolic_range_eV": 0.0, "absorption_of_a_small_sphere_in_water_um2_per_um3": {"400 to 700 nm": 0.29, "700 to 1350 nm": 8.8}, "mean_interband_ε2_from_800_to_2500_nm": 5.1}, "ground_state": {"method": "r²SCAN+U+rVV10", "program": "dft", "energy_above_hull_meV_per_atom": 81, "magnetic_order": "ferromagnetic"}, "notes_on_the_results": {"notes": ["In this method it is a semimetal, whose few free carriers depend on how the Fermi level is smeared. Their plasma energy comes out about 0.6 eV (0.6 across c and 0.5 along c), which is too rough to count as a value, and the plasmon gets none either.", "Up to 8 eV, the mean ε₂ of the transitions between bands has local peaks of 11 at 0.8 eV, 3.4 at 3.7 eV and 5.3 at 7.1 eV. It first reaches 1 at 0.33 eV.", "Between 0.5 and 5 eV, a small sphere of it in water absorbs with its most prominent peak at 1.19 eV, where its cross-section for each volume is 20 μm² per μm³ and ε is −1.4 + 2.6i for the polarisation that absorbs most. The sphere's plasmon needs ε₁ near −3.5 and a small ε₂.", "From 0.84 eV to 1.33 eV, ε₁ is negative for one polarisation and positive for another. But to count as hyperbolic it has to be larger in size than ε₂ in both, and no such range is 0.05 eV wide. Within that stretch it comes nearest at 1.04 eV, where ε is 2.1 + 4.9i across c and −2.7 + 6.0i along c.", "The remaining notes are on the crystal's structure and ground state.", "The crystal comes out as a metal with its U, which suits insulators: a U favours moments, and an order of charges or orbitals that would open a gap can be missed."]}, "run_times": {"this_property": ["r²SCAN+U+rVV10 single point with independent-particle optics (9 atoms, 448 k-points, 70 empty bands, k·p interpolation between the k-points, spin-polarised): 31 min on 16 vCPUs (Intel Xeon)."]}}